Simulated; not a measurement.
{"formula": "EuAuAl6", "space_group": "P4/mmm", "property": "Mössbauer parameters", "of": {"nucleus": "151Eu"}, "method": {"name": "r²SCAN", "program": "dft", "known_error": "In our tests its isomer shifts missed 26 measured ones by 1.3 mm/s on average, of a range of 14."}, "notes": ["The parameters are for atoms at rest. Velocities are for the γ ray of 21.54 keV. The coupling is eQVzz, for the ground level's tabulated quadrupole moment Q of +903 mb (Stone, IAEA, INDC(NDS)-0833, 2021).", "The isomer shift is against EuF₃, from the density at the nucleus by a straight line that is fitted to the measured shifts of 26 sites. It spreads the shifts of Eu(II) about half as widely again as they are measured. For Eu(III) it has held only in oxides and a fluoride. Beside Cl and Br, r²SCAN left that ion partly divalent, and its shift 4 mm/s too low. We haven't compared this nucleus's calculated couplings with measured ones.", "Spin–orbit coupling is left out, which can move the gradients at and beside Eu and Au. In our tests it moved some heavy elements' by next to nothing, and Bi's in Bi₂Se₃ by over half.", "The gradients are those of the magnetic state, whose order, uneven filling of the orbitals or slight distortion can give a site a gradient or an asymmetry that the structure's symmetry forbids.", "In a metal, Eu that is really trivalent or of intermediate valence can come out too nearly divalent, with a shift that is several mm/s too low.", "The remaining notes are on the crystal's structure and ground state.", "r²SCAN puts Eu's filled 4f levels too high, which narrows the gap of a compound of divalent Eu or closes it, and its volume can be 5% too small.", "r²SCAN can choose the wrong magnetic order in a metal."], "structure": {"cell": {"a": 4.311, "c": 8.56}, "sites": [["Eu", "1a", 0, 0, 0], ["Au", "1b", 0, 0, 0.5], ["Al", "2h", 0.5, 0.5, 0.1482], ["Al", "4i", 0, 0.5, 0.3278]], "relaxed_in": "r²SCAN", "starting_structure": "a calculated one from the Alexandria database"}, "values": {"sites": {"Eu": {"isomer_shift_mm_per_s": -9.9, "quadrupole_coupling_mm_per_s": 8.86, "Vzz_1e21_V_per_m2": 7.05, "asymmetry": 0, "Vzz_axis": "along c"}}}, "ground_state": {"method": "r²SCAN", "program": "dft", "energy_above_hull_meV_per_atom": 4, "magnetic_order": "antiferromagnetic"}, "notes_on_the_results": {"notes": ["No hyperfine field is given, since in our tests at Eu and Gd its contact part was 3 to 8 times the whole measured field."]}, "run_times": {"this_property": ["r²SCAN single point with electric field gradients, 2 runs (16 atoms, spin-polarised): 66 s (256 k-points) and 9.1 min (576 k-points) on 16 vCPUs (Intel Xeon)."]}}